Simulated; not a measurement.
{"formula": "EuClF", "space_group": "P4/nmm", "property": "lattice thermal conductivity", "of": {"temperature_K": 300}, "method": {"name": "the phonons' Boltzmann equation with three-phonon, four-phonon and isotope scattering but none by spins, and wave-like tunnelling between branches, on forces from r²SCAN", "program": "The DFT code, phono3py 4.13 and FourPhonon 1.3, with our own scripts for the force constants", "known_error": "In our test of r²SCAN near 300 K on 44 crystals that are bonded in three dimensions, it lay typically 13% above single crystals' measured values and 50% above polycrystals', and one in ten was off by a factor of 2. None of those was a metal or a magnet, or held hydrogen."}, "notes": ["The crystal is taken as perfectly ordered, and any mixing of its elements on one kind of site, as in a solid solution, would usually lower the conductivity, and greatly if their masses differ widely.", "The conductivity is a mean over directions, for the perfect lattice as it is at 0 K, whether or not that survives to this temperature.", "The force constants were fitted to the forces in 108 randomly displaced supercells, with Born charges found by perturbation theory with PBEsol+U, on the crystal as relaxed in that, with a U of 8.8 eV on Eu.", "The forces are those of the ferromagnetic state that was calculated, at 0 K. Heat that the spins carry is left out, and so is their scattering of phonons. That scattering would lower the lattice's part, above all where the spins are disordered. In our test at 300 K, MnF₂, MnO and MnTe, and NiO and Fe₂O₃ with a U, came out at 0.7 to 1.4 times their measured conductivities, but Cr₂O₃ at 3.4 times.", "The strongest bonds set the cubic forces' share, which says little of a loosely held atom.", "The carriers' medians are weighted by the heat that each mode carries, and that of the free path needn't be the product of the other two. These medians follow whichever modes still carry the heat, so more scattering can raise them.", "Branches are counted from the lowest at each wavevector.", "The phonons' mesh has 2,025 wavevectors, and a listed mode's share of the heat is that of all its equivalent wavevectors together. The modes nearest Γ also stand for the longer waves that the mesh misses, so their shares, and those of the lowest frequencies, depend on the mesh.", "Tunnelling between branches is in the conductivity, and is left out of the shares of the heat and of the medians.", "The heat capacity and the diffusivity too are the vibrations' alone.", "Wavevectors q are in the reciprocal axes of the conventional cell.", "The remaining notes are on the crystal's structure and ground state.", "r²SCAN can make the volume of a compound of divalent Eu 5% too small.", "r²SCAN puts europium's filled 4f states too high, so the real gap may be much wider than r²SCAN's.", "r²SCAN can choose the wrong magnetic order, or give one to a crystal that really has none."], "caution": "The crystal's structure or ground state is in some doubt; see the notes after the results.", "structure": {"origin_choice": 2, "cell": {"a": 4.087, "c": 6.978}, "sites": [["Eu", "2c", 0.25, 0.25, 0.2053], ["Cl", "2c", 0.25, 0.25, 0.6456], ["F", "2a", 0.75, 0.25, 0]], "relaxed_in": "r²SCAN", "starting_structure": "a calculated one from the Materials Project"}, "values": {"conductivity_W_per_m_K": 3.0, "conductivity_by_axis_W_per_m_K": {"a": 3.5, "b": 3.5, "c": 1.9}, "isotopically_pure_conductivity_W_per_m_K": 3.0, "conductivity_in_100_nm_grains_W_per_m_K": 2.3, "conductivity_by_axis_within_one_100_nm_grain_W_per_m_K": {"a": 2.7, "b": 2.7, "c": 1.4}, "frequency_below_which_heat_is_carried_in_100_nm_grains_cm-1": {"50%": 68, "90%": 243}, "percent_of_heat_by_the_lowest_three_branches_in_100_nm_grains": 64, "lattice_thermal_diffusivity_mm2_per_s": 1.5, "isochoric_heat_capacity_MJ_per_m3_K": 2.0, "heat_carriers": {"median_free_path_nm": 11, "median_speed_km_per_s": 2.0, "median_lifetime_ps": 5.8, "percent_of_heat_capacity_that_carries_half_the_heat": 2.4}, "frequency_below_which_heat_is_carried_cm-1": {"50%": 56, "90%": 228}, "percent_of_heat_by_frequency_cm-1": {"0 to 50": 46, "50 to 100": 33, "100 to 150": 7, "150 to 200": 3, "200 to 250": 4, "250 to 300": 6, "over 300": 1}, "percent_of_heat_by_branch": {"1": 23, "2": 21, "3": 28, "4": 5, "5": 5, "6": 2, "7 to 18": 16}, "modes_that_carry_the_most_heat": [{"branch": 3, "at": "q = (1/15, 0, 0)", "equivalent_wavevectors": 4, "frequency_cm-1": 21, "speed_km_per_s": 3.9, "lifetime_ps": 97, "percent_of_heat": 6.6}, {"branch": 3, "at": "q = (1/15, 0, 1/9)", "equivalent_wavevectors": 8, "frequency_cm-1": 30, "speed_km_per_s": 3.8, "lifetime_ps": 22, "percent_of_heat": 2.5}, {"branch": 1, "at": "q = (1/15, 1/15, 0)", "equivalent_wavevectors": 4, "frequency_cm-1": 17, "speed_km_per_s": 2.2, "lifetime_ps": 130, "percent_of_heat": 2.5}, {"branch": 1, "at": "q = (1/15, 0, 1/9)", "equivalent_wavevectors": 8, "frequency_cm-1": 15, "speed_km_per_s": 1.9, "lifetime_ps": 72, "percent_of_heat": 2.1}, {"branch": 3, "at": "q = (0, 0, 1/9)", "equivalent_wavevectors": 2, "frequency_cm-1": 20, "speed_km_per_s": 3.6, "lifetime_ps": 65, "percent_of_heat": 1.9}, {"branch": 1, "at": "q = (1/15, 0, 0)", "equivalent_wavevectors": 4, "frequency_cm-1": 12, "speed_km_per_s": 2.3, "lifetime_ps": 72, "percent_of_heat": 1.6}, {"branch": 2, "at": "q = (1/15, 1/15, 1/9)", "equivalent_wavevectors": 8, "frequency_cm-1": 21, "speed_km_per_s": 2.2, "lifetime_ps": 41, "percent_of_heat": 1.4}, {"branch": 3, "at": "q = (1/15, 1/15, 1/9)", "equivalent_wavevectors": 8, "frequency_cm-1": 37, "speed_km_per_s": 3.7, "lifetime_ps": 13, "percent_of_heat": 1.2}], "heat_capacity_weighted_anharmonic_linewidth_percent_of_frequency": 2.6, "cubic_forces_at_classical_thermal_displacements_percent_of_harmonic": 20, "four_phonon_percent_of_heat_carrying_phonons_scattering": 8, "tunnelling_percent_of_conductivity": 3}, "ground_state": {"method": "r²SCAN", "program": "dft", "energy_above_hull_meV_per_atom": 0, "magnetic_order": "ferromagnetic", "kind_of_order_is_decided_in_this_method": false}, "notes_on_the_results": {"notes": ["The conductivity would be 9% higher without four-phonon scattering, and 2% lower in the relaxation-time approximation.", "Our own correction for the longest sound waves, which phono3py's mesh samples poorly, gives 9% of the conductivity.", "The grains' walls are taken to scatter every phonon. The conductivity in grains includes 0.10 W/(m K) of tunnelling, which was calculated again with the walls' scattering added to the modes' widths. The values by axis within one grain include tunnelling.", "Tunnelling isn't calculated again for the mean values without four-phonon scattering and with one isotope of each element, but is held at 0.10 W/(m K).", "By the fitted force constants, the lowest optical mode at Γ is 82 cm⁻¹, moving the atoms mostly perpendicular to c, with 95% of its kinetic energy on Eu; and the lowest mode of the waves that double the cell, at Z, is 40 cm⁻¹, moving the atoms mostly perpendicular to c, with 85% of its kinetic energy on Eu. A mode can be low because its atoms are heavy, so these shares needn't show which atom is held most loosely.", "A separate calculation of its harmonic spectrum, by frozen waves, found no imaginary mode at its own wavevectors.", "The remaining notes are on the crystal's structure and ground state.", "The magnetic order is undecided, since the lowest states are too close to rank with confidence.", "The gap depends on the order: in r²SCAN and on the same k-points, another state, with opposed spins and no net moment, has a gap that is 0.15 eV wider."]}, "run_times": {"this_property": ["Drawing of randomly displaced supercells: 1 s on 4 vCPUs (AMD EPYC).", "r²SCAN single point, 60 runs (spin-polarised): from 12 s (30 atoms, 2×2×2 k-mesh) to 39 s (30 atoms, 3×3×3 k-mesh) on 16 vCPUs (AMD EPYC), summing to 19 min.", "r²SCAN single point, 52 runs (spin-polarised): from 24 s (18 atoms, 12 k-points) to 55 s (24 atoms, 12 k-points) on 4 vCPUs (AMD EPYC), summing to 32 min.", "PBEsol+U single point, 2 runs (6 atoms, spin-polarised): 7 s (72 k-points) and 12 s (384 k-points) on 4 vCPUs (AMD EPYC).", "PBEsol+U relaxation (6 atoms, 72 k-points, spin-polarised, 6 steps): 11 s on 4 vCPUs (AMD EPYC).", "PBEsol+U single point with band energies, 2 runs (6 atoms, 384 k-points, spin-polarised): 14 s (bands at 25 k-points) and 17 s (bands at 70 k-points) on 4 vCPUs (AMD EPYC).", "PBEsol+U DFPT permittivity and Born charges with their ground state (6 atoms, 72 k-points, 144-point k-mesh for the field's response in a reduced basis, 480-point k-mesh for the sum of the electric susceptibility, spin-polarised): 2.5 min on 4 vCPUs (AMD EPYC).", "phono3py and FourPhonon, phonon Boltzmann transport with three-phonon scattering and randomly sampled four-phonon processes, after a fit of force constants to given forces (6 atoms, 2,025 three-phonon q-points): 3.2 min on 16 vCPUs (AMD EPYC).", "Together these used 8.4 vCPU-hours."]}}